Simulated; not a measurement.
{"formula": "AgSiF5", "space_group": "C2/c", "property": "band gap", "method": {"name": "HSE06, without phonons or spin–orbit coupling, but for the values that name the coupling", "program": "dft"}, "notes": ["HSE06's band edges were sought on its k-mesh, at points where the ground state's bands lie at or near their edges, and where its own levels pointed to a narrower gap. So a place that symmetry doesn't fix is usually taken from those bands, and is only rough.", "Coordinates of k are in the reciprocal axes of the conventional cell."], "values": {"band_gap_eV": 5.12, "gap_type": "indirect, but nearly direct", "valence_top_at": "near k = (0.75, 0, −0.15)", "conduction_bottom_at": "Γ", "least_direct_gap_eV": 5.13, "least_direct_gap_at": "Γ", "band_gap_with_spin_orbit_eV": 5.04}, "structure": {"cell": {"a": 8.419, "b": 6.61, "c": 7.034, "beta": 112.15}, "sites": [["Ag", "4e", 0, 0.4816, 0.25], ["Si", "4a", 0, 0, 0], ["F", "4e", 0, 0.053, 0.25], ["F", "8f", 0.0684, 0.2349, -0.0064], ["F", "8f", 0.1998, 0.0803, 0.6046]], "relaxed_in": "r²SCAN", "starting_structure": "a calculated one from the Alexandria database"}, "ground_state": {"method": "r²SCAN", "program": "dft", "energy_above_hull_meV_per_atom": 40, "band_gap_eV": 3.49, "magnetic_order": "none"}, "notes_on_the_results": {"notes": ["The gap with spin–orbit coupling is HSE06's, less the 0.08 eV that the coupling takes from the gap in r²SCAN on this structure."], "on_the_method": {"known_error": "In our tests on ten ionic halides to which it gave 4 to 6 eV, HSE06 was 1.1 to 2.6 eV narrower than the measured band gap."}}, "run_times": {"this_property": ["HSE06 single point with band energies (14 atoms, 45 k-points, bands at 6 k-points): 16 s on 16 vCPUs (AMD EPYC).", "r²SCAN+SOC single point with band energies (14 atoms, 60 k-points, with a search for the band edges over many further k-points): 13 s on 16 vCPUs (AMD EPYC).", "Together these used 7.7 vCPU-minutes.", "Of these, the runs added for a study of the band edges with spin–orbit coupling (methods run: r²SCAN+SOC) used 3.5 vCPU-minutes.", "A calculation may also rest on runs that weren't added for it."]}}